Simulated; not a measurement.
{"formula": "Ba3MnN3", "space_group": "P6_3/m", "property": "Bader charges", "method": {"name": "r²SCAN, with Bader's analysis of the density", "program": "our DFT code", "known_error": "In our tests on over 100 crystals, our DFT code's and VASP's mean charges of an element differed by 0.01 e in the median, and by about 0.3 e at most, in perchlorates, where our DFT code's match a calculation with all the electrons."}, "notes": ["A Bader charge is not an oxidation state: in a salt it's usually smaller, and in an alloy it also counts how the atoms share the space.", "Our own script averages the atoms' charges, and gives any maximum of the density on a bond between two like atoms of a non-metal or metalloid to those atoms.", "Electrons between the atoms, as in an electride, count as an atom's unless the density has a maximum there.", "The remaining notes are on the crystal's structure and ground state.", "r²SCAN can give a metal moments that are too large, or that the real one lacks, and can choose the wrong order."], "caution": "The crystal's structure or ground state is in some doubt; see the notes after the results.", "structure": {"cell": {"a": 8.193, "c": 5.479}, "sites": [["Ba", "6h", 0.3625, 0.0833, 0.25], ["Mn", "2c", "1/3", "2/3", 0.25], ["N", "6h", 0.1332, 0.683, 0.25]], "relaxed_in": "r²SCAN", "starting_structure": "a calculated one from the Materials Project"}, "values": {"mean_charges_e": {"Ba": 1.23, "Mn": 0.96, "N": -1.5}, "mean_basin_volumes_Å3": {"Ba": 29.4, "Mn": 14.4, "N": 17.6}, "electrons_outside_the_atoms_per_formula_unit": 0.15}, "ground_state": {"method": "r²SCAN", "program": "our DFT code", "energy_above_hull_meV_per_atom": 0, "magnetic_order": "antiferromagnetic"}, "notes_on_the_results": {"notes": ["The density has maxima away from the nuclei, whose 0.15 electrons per formula unit belong to no atom.", "The basins leave out 2% of the cell, where the density is under 0.001 electrons per bohr³ or belongs to no atom.", "The remaining notes are on the crystal's structure and ground state.", "Without a U, r²SCAN may turn an insulating nitride with moments into a metal: in our tests HSE06 opened a gap of over 0.3 eV in 12 of 40 such metals."]}, "run_times": {"this_property": ["Our DFT code, r²SCAN single point with Bader charges (14 atoms, 324 k-points, spin-polarised): 41 s on 16 vCPUs (AMD EPYC)."]}}